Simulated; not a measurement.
{"formula": "Ca2Pd9Bi", "space_group": "P4/mmm", "property": "plasma frequency and Fermi velocity", "method": {"name": "r²SCAN", "program": "The DFT code and BoltzTraP2 26.3.1", "known_error": "In our tests on 28 metals, its plasma frequencies missed the measured ones by 13% in the median and were mostly too high, most of all in the magnets Fe and FeSn, at 1.7 and 2.6 times the measured."}, "notes": ["BoltzTraP2 interpolated the bands from 112 irreducible k-points. The sums over the Fermi surface are at 300 K, without spin–orbit coupling. The plasma frequency is Drude's, unscreened. All electrons are taken to have one mean free path λ, which isn't calculated. Correlations that make electrons heavier are left out."], "structure": {"cell": {"a": 4.095, "c": 12.261}, "sites": [["Ca", "2g", 0, 0, 0.335], ["Pd", "1c", 0.5, 0.5, 0], ["Pd", "2e", 0, 0.5, 0.5], ["Pd", "2h", 0.5, 0.5, 0.3302], ["Pd", "4i", 0, 0.5, 0.163], ["Bi", "1a", 0, 0, 0]], "relaxed_in": "r²SCAN", "starting_structure": "a calculated one from the Alexandria database"}, "values": {"plasma_frequency_eV": 3.11, "rms_fermi_velocity_1e5_m_per_s": 3.15, "resistivity_times_mean_free_path_1e-16_ohm_m2": 18.5, "lowest_plasma_frequency_eV": 2.88, "highest_plasma_frequency_eV": 3.21, "resistivity_times_mean_free_path_along_best_axis_1e-16_ohm_m2": 17.7, "resistivity_times_mean_free_path_along_worst_axis_1e-16_ohm_m2": 20.5}, "ground_state": {"method": "r²SCAN", "program": "dft", "energy_above_hull_meV_per_atom": 36, "magnetic_order": "none"}, "notes_on_the_results": {"notes": ["The plasma frequency is 3.21 eV in the ab plane and 2.88 along c, with a root mean square of 3.11. On their own k-mesh, these sums have 0.64 states per eV and atom at the Fermi level.", "The resistivity times λ is 17.7 × 10⁻¹⁶ Ω m² in the ab plane and 20.5 along c, with a harmonic mean of 18.5."]}, "run_times": {"this_property": ["r²SCAN single point with band energies (12 atoms, 256 k-points, bands at 50 k-points): 35 s on 4 vCPUs (Intel Xeon).", "r²SCAN single point with band energies, 2 runs (12 atoms, 256 k-points): 14 s (bands at 112 k-points) and 37 s (bands at 320 k-points) on 16 vCPUs (Intel Xeon).", "BoltzTraP2, band interpolation and Boltzmann transport, 2 runs (12 atoms, 9 bands): 6 s (50 irreducible k-points) and 6 s (112 irreducible k-points) on 4 vCPUs (AMD EPYC).", "Together these used 17 vCPU-minutes."]}}